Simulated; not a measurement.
{"formula": "Mg2Si", "space_group": "Fm-3m", "property": "the electronic and static permittivities, Born charges and optical vibrations at Γ", "method": {"name": "the dielectric response, starting from the crystal as relaxed in revPBE", "program": "our DFT code", "run_in": "revPBE", "as_run": ["Our DFT code calculated the response to a field and the vibrations at Γ by perturbation theory in revPBE, for the relaxed crystal. The k-mesh may be coarse for the vibrations. It wasn't refined further, since a small error in their forces would change the static permittivity by under 4%."], "by_quantity": ["birefringence: revPBE, of the electrons alone, at long wavelengths; in size", "refractive index: revPBE, of the electrons alone, at long wavelengths"], "in_general": "Perturbation theory gives the electronic permittivity and, except in most magnets, the Born charges. Where it can't take the ground state's functional, another stands in. Harmonic vibrations give the ions' part. Against measurements, r²SCAN's electronic permittivity was typically 5% off (HSE06's 2%), at worst 31% high or 66% low, and the top frequency 3%. Across 120 crystals, r²SCAN's static permittivity was typically 4% off below 20, and 21% above. Our DFT code gives the electrons' response and force constants. A repeat uses VASP. Our own scripts take slopes where runs give only forces or Berry phases, impose symmetry and sum rules, find the modes, and apply Gonze and Lee's formulas."}, "notes": ["Our DFT code calculated the response to a field and the vibrations at Γ by perturbation theory in revPBE, for the relaxed crystal. The k-mesh may be coarse for the vibrations. It wasn't refined further, since a small error in their forces would change the static permittivity by under 4%."], "values": {"electronic_permittivity": 15.26, "static_permittivity": 23.5, "refractive_index": 3.906, "birefringence": 0, "lowest_optical_vibration_at_Γ_in_cm⁻¹": 252, "highest_vibration_at_Γ_without_the_longitudinal_shift_in_cm⁻¹": 266, "highest_vibration_at_Γ_with_the_longitudinal_shift_in_cm⁻¹": 331}, "structure": {"cell": {"a": 6.409}, "sites": [["Mg", "8c", 0.25, 0.25, 0.25], ["Si", "4a", 0, 0, 0]], "relaxed_in": "revPBE", "starting_structure": "a measured one from the Crystallography Open Database"}, "notes_on_the_results": {"notes": ["Electronic permittivity ε∞, with the ions held: 15.26. Well below the gap and above the vibrations, the mean gives a refractive index of 3.906.", "Born charges in e, as means over directions: Mg +1.87, Si −3.74.", "Static permittivity, with the ions free and the cell held: 23.5. The ions' part comes from the vibration at 266 cm⁻¹, whose kinetic energy is 63% Si and 37% Mg.", "Optical vibrations at Γ, without the longitudinal shift, in cm⁻¹: 252 (×3), 266* (×3). Those marked * are infrared-active. The lowest one's kinetic energy is 100% Mg, and the highest one's 63% Si and 37% Mg. With the field that a long polar wave brings, the highest frequency in any direction is 331 cm⁻¹."]}, "run_times": {"this_calculation": ["Our DFT code, revPBE DFPT Γ-point phonons, permittivity and Born charges with their ground state (3 atoms, 6×6×6 k-mesh, 10×10×10 non-uniform k-mesh for the field's response in a reduced basis): 38 s on 4 vCPUs (Intel Xeon)."]}}